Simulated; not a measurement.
{"formula": "NiIrO4", "space_group": "P2/c", "property": "relaxed structure and formation energy", "method": {"name": "r²SCAN+U (U = 2.4 eV on Ni)", "program": "our DFT code", "known_error": "On oxides and halides with a U in our tests, it missed measured formation enthalpies by 0.03 eV per atom and volumes by 1% on average. Its competing phases and elements may have used any of our builds. Put on one zero, their energies agreed within 0.13 meV per atom in nine of ten, but about one magnetic run in fifty ended in another state."}, "notes": ["A learned potential took the relaxation's first steps, and DFT finished it. No distortion of lower symmetry was looked for, except any that an order of spins or orbitals brings, so the crystal may be unstable against one.", "The values with spin–orbit coupling rest on a further run, with no atom moved and the spins started along c. All the others leave it out. In our tests on six compounds, our DFT code and VASP differed by 0.01 eV per atom on average in the coupling's effect on the formation energy.", "The hull is built from a list of measured and predicted phases of these elements, in the same method. Most of those were relaxed by a learned potential and then loosely by DFT, which in a few left the potential's cell as it was.", "The energies of the metals with a U, and of O₂, F₂ and Cl₂, each have a shift that is fitted to measured formation enthalpies.", "A label such as O1 counts that element's sites, in the structure's order.", "The formation energy is relative to Ni's fitted energy, fcc Ir and O₂'s fitted energy.", "Its gap is called direct or indirect in the zone of the magnetic cell, which is twice as large as the crystal's primitive cell and folds its bands.", "Its two gaps alone don't show whether spin–orbit coupling has inverted the bands.", "The magnetic orders were compared without spin–orbit coupling, which is strong on Ir, and can change which is lowest.", "r²SCAN+U can choose the wrong magnetic order, or give one to a crystal that really has none."], "caution": "Some of these results are doubtful; see the notes after them.", "structure": {"cell": {"a": 4.424, "b": 5.559, "c": 5.026, "beta": 91.23}, "sites": [["Ni", "2e", 0, 0.1499, 0.25], ["Ir", "2f", 0.5, 0.6599, 0.25], ["O", "4g", 0.2407, 0.1172, 0.5914], ["O", "4g", 0.2712, 0.3916, 0.0707]], "relaxed_in": "r²SCAN+U (U = 2.4 eV on Ni)", "before_relaxation": {"source": "a calculated one from the Open Quantum Materials Database", "space_group": "P-1", "cell": {"a": 4.378, "b": 5.063, "c": 5.587, "alpha": 89.41, "beta": 89.33, "gamma": 88.06}, "sites": [["Ni", "2i", 0.0002, 0.2499, 0.1442], ["Ir", "2i", 0.4985, 0.7503, 0.347], ["O", "2i", 0.236, 0.9073, 0.1214], ["O", "2i", 0.2414, 0.4099, 0.8813], ["O", "2i", 0.2658, 0.4271, 0.3902], ["O", "2i", 0.2685, 0.9282, 0.6128]]}}, "values": {"formation_energy_eV_per_atom": -0.963, "energy_above_hull_meV_per_atom": 39, "band_gap_eV": 0.16, "gap_is_direct": false, "least_direct_gap_eV": 0.19, "density_g_per_cm3": 8.46, "volume_Å3_per_atom": 10.3, "magnetic_order": "antiferromagnetic", "kind_of_order_is_decided_in_this_method": true, "net_moment_μB_per_formula_unit": 0.0, "formation_energy_with_spin_orbit_eV_per_atom": -0.977, "band_gap_with_spin_orbit_eV": 0.15, "dimensions_of_bonding": 3, "is_polar": false, "nearest_neighbours_Å": {"Ir–O": 1.86, "Ni–O": 2.0}, "neighbours": {"Ni": "6 O (2 at 2.00, 2 at 2.01 and 2 at 2.03 Å) [NiO₆ octahedron, angles 83 to 98°]", "Ir": "6 O (2 at 1.86, 2 at 1.94 and 2 at 2.01 Å) [IrO₆ octahedron, angles 78 to 97°]", "O1": "1 Ir at 1.86 Å and 2 Ni at 2.00 and 2.01 Å", "O2": "2 Ir at 1.94 and 2.01 Å and 1 Ni at 2.03 Å"}, "shortest_distances_of_other_pairs_Å": {"Ni–Ni": 3.02, "Ir–Ir": 3.08, "Ni–Ir": 3.48}, "lowest_mixture_of_other_formulas": [{"formula": "NiIr2O6", "space_group": "P4_2/mnm", "share_of_atoms": 0.75, "formation_energy_eV_per_atom": -1.053, "structure_is_by_analogy": true}, {"formula": "Ni7O8", "space_group": "Fm-3m", "share_of_atoms": 0.179, "formation_energy_eV_per_atom": -1.166, "structure_is_from": "our own calculations"}, {"formula": "O2", "share_of_atoms": 0.071}], "energy_above_that_mixture_meV_per_atom": 35}, "notes_on_the_results": {"notes": ["The crystal's relaxation began in space group P-1 with 12 atoms in the primitive cell, and ended within 0.03 Å of the higher symmetry of space group P2/c.", "Through its 6 O, Ni shares edges with 2 Ni, and corners with 8 Ir. Through its 6 O, Ir shares edges with 2 Ir, and corners with 8 Ni.", "The crystal lies 39 meV per atom above another structure of this formula, one from OQMD in space group Cmmm. That structure has a formation energy of −1.003 eV per atom and 10.4 Å³ per atom, and is listed with 6 atoms in its primitive cell. On its own mesh of k-points, that structure's gap is zero in r²SCAN+U (a full calculation may find another magnetic order, and a gap that differs by about 1 eV).", "Occupations of the d shells' natural orbitals, out of 1 for each spin, with U = 2.4 eV on Ni: Ni, majority 0.99 × 2, 0.98, 0.96, 0.95 and minority 0.99 × 3, 0.18, 0.17.", "The electrons with a U may settle in several states, and this is the lowest that a search found in this cell.", "The crystal has moments on Ir, which has no U, and in our tests on such compounds so narrow a gap in r²SCAN+U was typically a seventh of HSE06's."]}, "run_times": {"relaxation_and_ground_state": ["The learned potential PET-OMat, first guess at the structure, which DFT may not use (12 atoms): 8 s on 4 vCPUs (Intel Xeon).", "Our DFT code, r²SCAN+U single point (12 atoms, 72 k-points, spin-polarised): 4.8 min on 4 vCPUs (AMD EPYC).", "Our DFT code, r²SCAN+U single point (24 atoms, 112 k-points, spin-polarised, light settings): 4.5 min on 16 vCPUs (AMD EPYC).", "Our DFT code, r²SCAN+U search for the lowest filling of the orbitals, 2 runs (spin-polarised, light settings): 25 s (24 atoms, 12 k-points) and 26 s (12 atoms, 24 k-points) on 4 vCPUs (AMD EPYC).", "Our DFT code, r²SCAN+U single point, 4 runs: from 12 s (12 atoms, 224 k-points, light settings) to 16 s (24 atoms, 24 k-points, spin-polarised, light settings) on 4 vCPUs (AMD EPYC), summing to 60 s.", "Our DFT code, r²SCAN+U single point, 30 runs (spin-polarised): from 8 s (12 atoms, 224 k-points, light settings) to 20 s (24 atoms, 120 k-points, light settings) on 16 vCPUs (AMD EPYC), summing to 7.2 min.", "Our DFT code, r²SCAN+U relaxation, 4 runs: from 24 s (24 atoms, 160 k-points, spin-polarised, 2 steps) to 53 s (24 atoms, 160 k-points, spin-polarised, 7 steps) on 16 vCPUs (AMD EPYC), summing to 2.4 min.", "Our DFT code, r²SCAN+U single point with band energies, 4 runs (24 atoms, spin-polarised): from 14 s (56 k-points, bands at 17 k-points) to 56 s (160 k-points, bands at 184 k-points) on 16 vCPUs (AMD EPYC), summing to 2.0 min.", "Our DFT code, r²SCAN+U+SOC single point with band energies, 2 runs (24 atoms, 56 k-points): 42 s (with a search for the band edges over many further k-points) and 43 s (bands at 17 k-points) on 16 vCPUs (AMD EPYC).", "Together these used 5.1 vCPU-hours."]}}